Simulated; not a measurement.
{"formula": "PbMn(SO4)2", "space_group": "P4_32_12", "property": "electric field gradients and quadrupole couplings", "method": {"name": "r²SCAN+U (U = 1.7 eV on Mn)", "program": "dft", "known_error": "In our tests on 74 crystals, none a known magnet or with a U, 83 quadrupole couplings lay typically 10% from the measured ones, but small ones can be far off, and in four salts with nearly degenerate d orbitals Fe's Mössbauer splittings were mostly 1.6 to 3 times too large."}, "notes": ["The gradients are for atoms at rest. Vzz is the tensor's principal value of largest size. A coupling is the size of eQVzz/h, for the isotope's tabulated quadrupole moment Q (Stone, IAEA, INDC(NDS)-0833, 2021). A site's number counts its element's sites in the structure's order.", "Spin–orbit coupling is left out, which can move the gradients at and beside Pb. In our tests it moved some heavy elements' by next to nothing, and Bi's in Bi₂Se₃ by over half.", "We haven't compared a gradient at Pb with measurement, so the known error doesn't cover it.", "The gradients are those of the magnetic state, whose order, uneven filling of the orbitals or slight distortion can give a site a gradient or an asymmetry that the structure's symmetry forbids. Where it makes a site's atoms differ, the largest is given. An NQR line leaves out the hyperfine field of that order, which would split it.", "The remaining notes are on the crystal's structure and ground state.", "In our tests on oxides of divalent Mn or Ni, the gap in r²SCAN with a U was mostly too narrow, by up to 1.8 eV.", "With spin–orbit coupling a gap in r²SCAN+U is usually too narrow, so it needn't be nearer the real one than the gap without.", "r²SCAN+U can choose the wrong magnetic order, or give one to a crystal that really has none."], "caution": "Some of these results are doubtful; see the notes after them.", "structure": {"cell": {"a": 6.774, "c": 13.818}, "sites": [["Pb", "4a", 0.2492, 0.2492, 0], ["Mn", "4a", 0.6659, 0.6659, 0], ["S", "8b", 0.1744, 0.7543, 0.0073], ["O", "8b", 0.0099, 0.3599, 0.4953], ["O", "8b", 0.1107, 0.1597, 0.2644], ["O", "8b", 0.115, 0.7905, 0.5767], ["O", "8b", 0.1212, 0.8295, 0.4049]], "relaxed_in": "r²SCAN+U (U = 1.7 eV on Mn)", "starting_structure": "a measured one from the Crystallography Open Database"}, "values": {"sites": {"Pb": {"Vzz_1e21_V_per_m2": 15.1, "asymmetry": 0.52}, "Mn": {"Vzz_1e21_V_per_m2": -2.06, "asymmetry": 0.96, "Vzz_axis": "along c (towards a neighbouring O)", "isotope": "55Mn", "quadrupole_coupling_size_MHz": 16.4, "highest_NQR_line_MHz": 4.38}, "S": {"Vzz_1e21_V_per_m2": 0.69, "asymmetry": 0.66, "isotope": "33S", "quadrupole_coupling_size_MHz": 1.15, "highest_NQR_line_MHz": 0.617}, "O1": {"Vzz_1e21_V_per_m2": 14.0, "asymmetry": 0.14, "isotope": "17O", "quadrupole_coupling_size_MHz": 8.68, "highest_NQR_line_MHz": 2.59}, "O2": {"Vzz_1e21_V_per_m2": 13.2, "asymmetry": 0.33, "isotope": "17O", "quadrupole_coupling_size_MHz": 8.19, "highest_NQR_line_MHz": 2.41}, "O3": {"Vzz_1e21_V_per_m2": 13.2, "asymmetry": 0.31, "isotope": "17O", "quadrupole_coupling_size_MHz": 8.15, "highest_NQR_line_MHz": 2.4}, "O4": {"Vzz_1e21_V_per_m2": 13.7, "asymmetry": 0.21, "isotope": "17O", "quadrupole_coupling_size_MHz": 8.5, "highest_NQR_line_MHz": 2.53}}}, "ground_state": {"method": "r²SCAN+U", "program": "dft", "energy_above_hull_meV_per_atom": 0, "magnetic_order": "antiferromagnetic"}, "notes_on_the_results": {"notes": ["By Löwdin's projections, Mn's d orbitals hold 5.17 electrons, and dxy + dx²−y² − (dxz + dyz)/2 − dz² is −0.01, with z along the axis of Vzz. These counts move charge from anions to cations, so they compare only between sites with like neighbours, and to about 0.03 electron. A positive imbalance makes Vzz more positive, but uneven p orbitals, which aren't counted, often outweigh it.", "Where the asymmetry is near 1, Vzz's sign and axis say little.", "The remaining notes are on the crystal's structure and ground state.", "The ground state's band edges weren't searched for again with spin–orbit coupling, so its gap with that may be too wide."]}, "run_times": {"this_property": ["r²SCAN+U single point with electric field gradients (96 atoms, 32 k-points, spin-polarised): 4.3 min on 16 vCPUs (AMD EPYC).", "r²SCAN+U single point (96 atoms, 32 k-points, spin-polarised): 4.9 min on 16 vCPUs (AMD EPYC).", "Together these used 2.5 vCPU-hours."]}}